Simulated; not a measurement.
{"material": "amorphous Si₀.₆Al₀.₄O₁.₁N₀.₄₇ on GaN", "family": "amorphous insulators on GaN and silicon carbide", "design": {"channel": "GaN", "host": "Si", "guest": "Al", "share": 0.4, "nitrogen": 0.3}, "what": "one cell of amorphous Si₀.₆Al₀.₄O₁.₁N₀.₄₇", "formula": "Al19N23O52Si29", "method": "Quenched from the melt with the learned potential PET-MAD, which also gave the vibrations, and relaxed with its cell in r²SCAN (our DFT code). The gap with vibrations is from one snapshot, so its difference from the gap at rest is noisy. A gap is at Γ. It passes over one filled level for every 20 anions, and up to as many empty ones that are spread over fewer than ten atoms. The optical permittivity is from r²SCAN in VASP.", "check_against_measurements": {"summary": "Barriers for holes were compared with 18 photoemission values from three groups, mostly of simple oxides on GaN. A change of insulator within one group's values was 0.63 eV off, against 1.03 eV for predicting no change, but among the metal oxides alone it was hardly better than predicting no change. Barriers for electrons failed the same check (1.6 eV off, no better than no change), and oxynitrides, the interface's own dipole and the other properties are unchecked.", "properties": {"barrier for holes": {"bar": "missed, with an error in a change of 0.63 eV, where 0.5 was allowed and predicting no change gives 1.03", "least_change_taken_as_resolved": "0.65 eV"}}, "failed": {"barrier for electrons": "an error in a change of 1.63 eV, against a bar of 0.50 and 1.60 for predicting no change"}}, "known_limit": "Against 12 measured cases on GaN and SiC, ten of this method's conduction edges were within about 0.8 eV, as often high as low. MgO's was about 3 eV too low, and that of an oxide of Al and Ti 1.5 eV too high. So a change in the barrier for electrons between insulators was no better than predicting none.", "caveats": ["By our own rule, a cell is partly crystallised if its cations' strongest Bragg peak is over half a perfect crystal's. Glassy ones have 0.15 to 0.4 of it, and some lie between.", "The hybrid's gaps of these glasses can miss those of real films by about 2 eV either way. Silica's is 9.9 eV against a measured 8.9 (Afanas'ev and Stesmans, 2000), and MgO's barriers on GaN are 2.3 eV for holes and 0.1 for electrons, against a measured 1.2 and 2.8 (Supardan and colleagues, 2019)."], "quench_ps": 13.8, "partly_crystallised": false, "density_g_cm3": 2.503, "optical_permittivity_zz": 2.677, "gap_ev": {"r2scan": 3.779, "hse06": 4.704, "dielectric_dependent_pbe0": 6.572, "dielectric_dependent_pbe0_with_vibrations": 6.266}, "cations": {"Al": {"anions_around": 3.895, "median_bond_angstrom": 1.819}, "Si": {"anions_around": 4.034, "median_bond_angstrom": 1.664}}, "largest_force_left_ev_angstrom": 0.014, "structure_from_learned_potential": {"lattice_angstrom": [[11.822, 0.0, 0.0], [0.0, 11.822, 0.0], [0.0, 0.0, 11.822]], "sites_fractional": [["O", 0.0754, 0.8496, 0.1766], ["O", 0.869, 0.3726, 0.8844], ["N", 0.4557, 0.2454, 0.9774], ["O", 0.793, 0.2103, 0.535], ["Al", 0.74, 0.5804, 0.617], ["N", 0.0433, 0.2244, 0.8961], ["Si", 0.3309, 0.4885, 0.4965], ["O", 0.6094, 0.1984, 0.7222], ["Al", 0.5214, 0.1027, 0.981], ["O", 0.5593, 0.8609, 0.6942], ["O", 0.604, 0.5784, 0.525], ["O", 0.8869, 0.3925, 0.5354], ["Si", 0.5763, 0.7903, 0.0641], ["N", 0.253, 0.9451, 0.218], ["Al", 0.0395, 0.8825, 0.6533], ["N", 0.2001, 0.0467, 0.9041], ["Al", 0.3206, 0.1612, 0.3262], ["Al", 0.3069, 0.8325, 0.742], ["Al", 0.0421, 0.1688, 0.3492], ["Al", 0.1607, 0.0419, 0.7582], ["Si", 0.1894, 0.7248, 0.9429], ["O", 0.5066, 0.4766, 0.9915], ["Si", 0.6752, 0.0855, 0.7554], ["Si", 0.1376, 0.5797, 0.3789], ["O", 0.2252, 0.229, 0.0417], ["Al", 0.4331, 0.3918, 0.2629], ["Si", 0.3577, 0.2107, 0.0762], ["O", 0.0228, 0.0101, 0.3237], ["Al", 0.9884, 0.7427, 0.2458], ["O", 0.6242, 0.1233, 0.4303], ["N", 0.3846, 0.0533, 0.0492], ["Si", 0.2131, 0.8243, 0.1537], ["O", 0.0622, 0.769, 0.9093], ["N", 0.0574, 0.0778, 0.0994], ["O", 0.8254, 0.0202, 0.4288], ["O", 0.389, 0.7369, 0.6594], ["Si", 0.93, 0.9334, 0.4023], ["Al", 0.3115, 0.6138, 0.7064], ["O", 0.4365, 0.046, 0.3113], ["N", 0.3851, 0.9174, 0.841], ["O", 0.6389, 0.9758, 0.2682], ["O", 0.7096, 0.8007, 0.5347], ["Si", 0.8368, 0.5042, 0.8485], ["Si", 0.1329, 0.1423, 0.9881], ["N", 0.5819, 0.7908, 0.9161], ["O", 0.6666, 0.3061, 0.9594], ["O", 0.0929, 0.3949, 0.7125], ["N", 0.0609, 0.5095, 0.4845], ["O", 0.2395, 0.3947, 0.5543], ["N", 0.8819, 0.8177, 0.335], ["N", 0.2514, 0.8368, 0.0138], ["Al", 0.2818, 0.245, 0.5921], ["Si", 0.5078, 0.5345, 0.1142], ["O", 0.9426, 0.2086, 0.251], ["O", 0.5574, 0.4513, 0.2091], ["O", 0.9141, 0.469, 0.3212], ["O", 0.3011, 0.1801, 0.4673], ["O", 0.9972, 0.7545, 0.7027], ["N", 0.6497, 0.0832, 0.0587], ["Si", 0.5268, 0.3014, 0.6974], ["N", 0.8324, 0.6041, 0.4957], ["Si", 0.9181, 0.4978, 0.4543], ["Si", 0.7042, 0.9841, 0.1446], ["Si", 0.5604, 0.0183, 0.3701], ["O", 0.7307, 0.5641, 0.9125], ["Si", 0.126, 0.4735, 0.6051], ["O", 0.2639, 0.59, 0.4379], ["Al", 0.0245, 0.5648, 0.012], ["O", 0.2648, 0.7062, 0.8232], ["O", 0.6411, 0.6551, 0.7149], ["N", 0.7007, 0.019, 0.6256], ["O", 0.1742, 0.134, 0.2852], ["N", 0.4149, 0.5302, 0.6125], ["N", 0.3767, 0.2552, 0.2143], ["O", 0.8276, 0.7681, 0.8401], ["Si", 0.524, 0.4651, 0.5255], ["O", 0.5596, 0.6598, 0.1076], ["Al", 0.6973, 0.6965, 0.8549], ["Si", 0.0683, 0.2671, 0.7524], ["Si", 0.1243, 0.0096, 0.2177], ["Si", 0.9158, 0.2631, 0.5588], ["O", 0.5742, 0.0237, 0.8404], ["N", 0.1801, 0.6057, 0.0239], ["O", 0.0137, 0.0053, 0.7448], ["Al", 0.7393, 0.1804, 0.9757], ["Si", 0.5261, 0.8894, 0.8292], ["O", 0.8089, 0.5011, 0.7154], ["Al", 0.0025, 0.4812, 0.2066], ["O", 0.4019, 0.2617, 0.6688], ["N", 0.0049, 0.416, 0.0665], ["Al", 0.5187, 0.6604, 0.6318], ["O", 0.5879, 0.3658, 0.5897], ["O", 0.1815, 0.5814, 0.6617], ["O", 0.1941, 0.9124, 0.6844], ["Al", 0.9181, 0.1123, 0.7858], ["Si", 0.9263, 0.1271, 0.1439], ["O", 0.9962, 0.9138, 0.5195], ["Al", 0.8078, 0.7399, 0.442], ["O", 0.0755, 0.6967, 0.3569], ["N", 0.7822, 0.105, 0.8442], ["Si", 0.238, 0.5798, 0.1566], ["O", 0.973, 0.6265, 0.1484], ["O", 0.5449, 0.9275, 0.4746], ["Si", 0.9528, 0.3222, 0.9788], ["O", 0.8374, 0.0243, 0.1606], ["Si", 0.9557, 0.7184, 0.8288], ["O", 0.2627, 0.7086, 0.2064], ["O", 0.4769, 0.8586, 0.128], ["O", 0.3689, 0.5205, 0.1627], ["Si", 0.6308, 0.9006, 0.5821], ["N", 0.1539, 0.5076, 0.2523], ["N", 0.9572, 0.5817, 0.8743], ["Si", 0.3055, 0.9625, 0.9554], ["Al", 0.4013, 0.9698, 0.1818], ["O", 0.6952, 0.8514, 0.1032], ["O", 0.0202, 0.2209, 0.4799], ["O", 0.1784, 0.187, 0.6997], ["Si", 0.5419, 0.3546, 0.9379], ["O", 0.5266, 0.3858, 0.8036], ["N", 0.9498, 0.2261, 0.6911], ["N", 0.4346, 0.4292, 0.4179], ["O", 0.875, 0.2149, 0.0429], ["Si", 0.738, 0.0942, 0.5036]]}, "structure_after_r2scan": {"lattice_angstrom": [[11.939, 0.211, 0.165], [0.211, 11.888, 0.009], [0.165, 0.009, 11.602]], "sites_fractional": [["O", 0.08, 0.8499, 0.1793], ["O", 0.8675, 0.3784, 0.8927], ["N", 0.4538, 0.2476, 0.9768], ["O", 0.7889, 0.2092, 0.5426], ["Al", 0.7417, 0.5742, 0.6149], ["N", 0.042, 0.2263, 0.8986], ["Si", 0.3329, 0.4855, 0.4971], ["O", 0.6054, 0.1947, 0.7334], ["Al", 0.5215, 0.1036, 0.9822], ["O", 0.5591, 0.8617, 0.6943], ["O", 0.6092, 0.5622, 0.525], ["O", 0.8776, 0.3934, 0.5333], ["Si", 0.5794, 0.7892, 0.0669], ["N", 0.2533, 0.9448, 0.2197], ["Al", 0.0446, 0.884, 0.6524], ["N", 0.2006, 0.0479, 0.9019], ["Al", 0.3137, 0.1643, 0.3257], ["Al", 0.3132, 0.8352, 0.7353], ["Al", 0.0343, 0.1677, 0.3493], ["Al", 0.1609, 0.042, 0.7548], ["Si", 0.1894, 0.7284, 0.9414], ["O", 0.5076, 0.4809, 0.9867], ["Si", 0.675, 0.0811, 0.759], ["Si", 0.1385, 0.5766, 0.3814], ["O", 0.2218, 0.2281, 0.0411], ["Al", 0.4336, 0.3895, 0.2573], ["Si", 0.3531, 0.2127, 0.0745], ["O", 0.0232, 0.0107, 0.325], ["Al", 0.994, 0.744, 0.2461], ["O", 0.6219, 0.1278, 0.4302], ["N", 0.3834, 0.054, 0.0471], ["Si", 0.2163, 0.8251, 0.155], ["O", 0.0601, 0.7676, 0.912], ["N", 0.0565, 0.0794, 0.1], ["O", 0.8247, 0.0252, 0.4252], ["O", 0.3942, 0.7342, 0.652], ["Si", 0.9291, 0.9351, 0.4019], ["Al", 0.312, 0.6166, 0.7024], ["O", 0.4361, 0.0507, 0.3097], ["N", 0.3862, 0.9176, 0.8369], ["O", 0.6413, 0.9758, 0.2709], ["O", 0.7042, 0.8026, 0.5264], ["Si", 0.8403, 0.5091, 0.8524], ["Si", 0.132, 0.1441, 0.988], ["N", 0.5823, 0.79, 0.9172], ["O", 0.6625, 0.3069, 0.956], ["O", 0.0887, 0.3936, 0.7158], ["N", 0.0618, 0.5061, 0.4893], ["O", 0.2432, 0.3929, 0.5569], ["N", 0.885, 0.8215, 0.3339], ["N", 0.2513, 0.8379, 0.0113], ["Al", 0.282, 0.2437, 0.5961], ["Si", 0.5121, 0.5347, 0.113], ["O", 0.9303, 0.2029, 0.2552], ["O", 0.5594, 0.4439, 0.2031], ["O", 0.9226, 0.4676, 0.3221], ["O", 0.2986, 0.1772, 0.4698], ["O", 0.0078, 0.7558, 0.7013], ["N", 0.6474, 0.0875, 0.0624], ["Si", 0.5215, 0.2943, 0.6978], ["N", 0.8357, 0.6072, 0.4955], ["Si", 0.9212, 0.4976, 0.4567], ["Si", 0.7044, 0.9843, 0.143], ["Si", 0.5584, 0.0248, 0.3705], ["O", 0.7347, 0.5725, 0.9187], ["Si", 0.1281, 0.4726, 0.6102], ["O", 0.2622, 0.5868, 0.4407], ["Al", 0.0312, 0.5655, 0.0085], ["O", 0.2652, 0.7126, 0.8173], ["O", 0.6417, 0.6547, 0.7112], ["N", 0.6978, 0.0178, 0.6249], ["O", 0.1699, 0.1357, 0.2858], ["N", 0.4166, 0.5271, 0.6106], ["N", 0.3697, 0.2584, 0.2134], ["O", 0.8287, 0.7676, 0.833], ["Si", 0.5253, 0.4557, 0.5217], ["O", 0.5635, 0.6583, 0.1116], ["Al", 0.6997, 0.6993, 0.8507], ["Si", 0.0633, 0.2671, 0.7533], ["Si", 0.1252, 0.0115, 0.2184], ["Si", 0.9081, 0.2649, 0.5616], ["O", 0.5748, 0.0195, 0.8462], ["N", 0.1851, 0.6069, 0.0205], ["O", 0.0164, 0.0069, 0.7451], ["Al", 0.7373, 0.1828, 0.9782], ["Si", 0.5258, 0.8891, 0.8303], ["O", 0.8116, 0.5018, 0.7185], ["Al", 0.0104, 0.484, 0.206], ["O", 0.3994, 0.2528, 0.6736], ["N", 0.0091, 0.4174, 0.0658], ["Al", 0.5218, 0.6507, 0.628], ["O", 0.5824, 0.3503, 0.5841], ["O", 0.1847, 0.5751, 0.6695], ["O", 0.1979, 0.9136, 0.6787], ["Al", 0.9155, 0.1122, 0.7844], ["Si", 0.9219, 0.1246, 0.144], ["O", 0.9921, 0.9163, 0.5212], ["Al", 0.8119, 0.7427, 0.4415], ["O", 0.0753, 0.6942, 0.3607], ["N", 0.7811, 0.101, 0.8458], ["Si", 0.242, 0.5809, 0.1547], ["O", 0.9799, 0.6287, 0.1481], ["O", 0.5395, 0.9373, 0.4779], ["Si", 0.9519, 0.3244, 0.9836], ["O", 0.8368, 0.0215, 0.1542], ["Si", 0.9586, 0.719, 0.8271], ["O", 0.2651, 0.7076, 0.2057], ["O", 0.4783, 0.8579, 0.1329], ["O", 0.3733, 0.5213, 0.1628], ["Si", 0.6277, 0.9034, 0.5802], ["N", 0.1591, 0.5084, 0.2512], ["N", 0.9604, 0.5825, 0.8723], ["Si", 0.3056, 0.9636, 0.9538], ["Al", 0.4002, 0.9709, 0.1832], ["O", 0.6953, 0.8517, 0.1014], ["O", 0.0144, 0.2217, 0.4815], ["O", 0.1744, 0.1864, 0.6978], ["Si", 0.538, 0.3554, 0.9353], ["O", 0.5186, 0.3859, 0.7994], ["N", 0.9449, 0.2309, 0.6959], ["N", 0.4365, 0.4258, 0.4142], ["O", 0.8719, 0.217, 0.0445], ["Si", 0.7347, 0.0973, 0.5037]]}, "run_times": ["r²SCAN and HSE06 on the channel's crystal in our DFT code (4 atoms): 11 s on 16 vCPUs (Intel Xeon).", "melt, quench and vibrations of the glass with PET-MAD, 6 runs (123 atoms): 1,863 to 3,898 s each on 4 vCPUs (AMD EPYC).", "r²SCAN relaxation of the glass in our DFT code, 6 runs (123 atoms): 107 to 436 s each on 16 vCPUs (AMD EPYC, Intel Xeon).", "levels of the glass in our DFT code, once with HSE06 and twice with dielectric-dependent PBE0, 6 runs (123 atoms): 166 to 406 s each on 16 vCPUs (AMD EPYC, Intel Xeon).", "melt and quench of the insulator on the channel with PET-MAD, 10 runs (304 atoms): 1,419 to 1,683 s each on 16 vCPUs (AMD EPYC).", "r²SCAN relaxation of the stack in our DFT code, 10 runs (394 atoms): 332 to 1,007 s each on 16 vCPUs (Intel Xeon)."]}